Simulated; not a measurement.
{"material": "LaScO₃/AgTa₀.₂₅Sb₀.₇₅O₃ on KTaO₃(001)", "family": "junctions of perovskite oxides", "design": {"substrate": "KTaO3", "face": "001", "first": "LaScO3", "second": "AgTa0.25Sb0.75O3"}, "junction": "LaScO₃/AgTa₀.₂₅Sb₀.₇₅O₃ on KTaO₃(001)", "structure": "perovskite", "substrate": "KTaO₃", "face": "(001)", "method": {"program": "dft", "version": "0.2.0 for most permittivities and relaxations of superlattices", "settings": "PAW at 520 eV. Each layer is relaxed in r²SCAN as a strained bulk crystal. Its band edges are those of a dielectric-dependent hybrid, which is PBE0 with its share of exact exchange set once to the inverse of the layer's electronic permittivity in r²SCAN. r²SCAN adds the shifts from a finer k-mesh and from spin–orbit coupling. The potentials at the atoms of an r²SCAN superlattice line up the two layers, whose middles are held while the interfaces relax, and the barriers are the mean of its two interfaces'."}, "check_against_measurements": {"summary": "The barrier for holes was compared with five measured junctions (Schafranek et al., 2011; Treske et al., 2015; Baniecki et al., 2017; Kim et al., 2019; Hoffmann et al., 2026), which are too few for a verdict. Two of the five are photoemission values that their authors think 0.3 and 0.4 eV too small, and two more junctions were left out since laboratories disagree. Its mean error was 0.58 eV in a value, more than the measured values' mean size of 0.34 eV, and 0.43 eV in a change between two junctions, which beats predicting no change (0.73 eV) only through one of the five. Two barriers calculated as 1.1 eV were measured as 0.16 and 0.30 eV, and one calculated as −0.54 eV as 0.15 eV. HSE06, which hadn't been chosen beforehand, did better on the same five, with 0.37 eV in a value and 0.16 eV in a change. The barrier for electrons did worse than predicting no change, with a mean error of 1.2 eV on six junctions, whose values were derived from valence offsets and gaps, or from tunnelling fits that their authors call underestimates (Kim et al., 2017 and 2019; Cho et al., 2021). Alloys and the gaps are unchecked.", "properties": {"barrier for holes": {"bar": "missed, with too few cases, an error in a change of 0.43 eV, against a bar of 0.35 and 0.73 for predicting no change, and an error in a value of 0.58 eV, against a bar of 0.17", "least_change_taken_as_resolved": "0.75 eV"}}, "failed": {"barrier for electrons": "an error in a change of 0.83 eV, against a bar of 0.13 and 0.27 for predicting no change"}}, "warnings": "An alloy is one small ordered cell, the interfaces are undoped, and the atoms don't vibrate. Whether a layer could be grown, or would relax its strain, separate or take another structure, is untested. Each bulk layer keeps a centre of inversion, so a ferroelectric is calculated unpolarised. The superlattice's free planes can polarise. In five junctions with a titanate, barring their moves in the plane changed the r²SCAN line-up by up to 0.05 eV. Relaxed in the DFT code's r²SCAN, eleven alloys' lattice constants lay from 0.1% below to 0.8% above the interpolated ones, so an alloy's strains can be out by that much. Two B cations in equal amounts are in rock-salt order, whose gap may be far from a random alloy's. The layers share an AO plane at one interface and a BO₂ plane at the other, and the barriers are the mean of the two. Those planes leave no charge even where the cations' valences differ, so any electron gas is left out.", "definitions": "The barrier for electrons is the second layer's conduction edge less the first's, and that for holes is the first's valence edge less the second's. Of the four methods, the last is the result, and the only one that the check against measurements speaks of. The substrate only sets the lattice in the plane. Strain is positive under tension, against a lattice that in an alloy is interpolated linearly between calculated ones.", "barriers_from_the_first_layer_into_the_second_eV": {"r²SCAN": {"electrons": -3.248, "holes": -0.424}, "HSE06": {"electrons": -3.756, "holes": -0.219}, "dielectric-dependent hybrid": {"electrons": -3.8, "holes": -0.437}, "that hybrid with spin–orbit coupling": {"electrons": -3.803, "holes": -0.516}}, "calculated_alignment": "straddling (type I)", "layers": [{"material": "LaScO₃", "is_an_ordered_model_of_an_alloy": false, "strains_along_the_cell_vectors_in_the_plane_percent": [-1.57, -1.57], "principal_strains_in_the_plane_percent": [-1.57, -1.57], "strain_along_the_growth_percent": 1.23, "mean_bonds_A": {"Sc–O": 2.09}, "mean_B_O_B_angles_degrees": {"in the plane": 148.6, "across the plane": 149.7}, "electronic_permittivity_r2scan": 4.65, "share_of_exact_exchange": 0.215, "orbitals_of_the_edges_r2scan": {"valence": {"O 2p": 0.959, "La 5p": 0.011, "La 5d": 0.019, "La 4f": 0.006}, "conduction": {"O 2p": 0.025, "Sc 3d": 0.631, "La 5d": 0.108, "La 4f": 0.235}}, "gap_eV": {"r²SCAN": 4.479, "HSE06": 5.815, "dielectric-dependent hybrid": 6.201, "that hybrid with spin–orbit coupling": 6.2}, "structure_before_relaxing_A": {"symbols": ["O", "O", "O", "O", "O", "O", "O", "O", "O", "O", "O", "O", "Sc", "Sc", "Sc", "Sc", "La", "La", "La", "La"], "cell": [[5.643, 0.0, 0.0], [0.0, 5.643, 0.0], [0.0, 0.0, 8.184333]], "positions": [[1.269675, 1.551825, -0.204626], [4.091175, 1.269675, 0.204626], [1.551825, 4.373325, -0.204626], [4.373325, 4.091175, 0.204626], [0.282126, 0.0, 2.046083], [2.539374, 2.8215, 2.046083], [1.269675, 1.551825, 4.296792], [4.091175, 1.269675, 3.887541], [1.551825, 4.373325, 4.296792], [4.373325, 4.091175, 3.887541], [-0.282126, 0.0, 6.13825], [3.103626, 2.8215, 6.13825], [0.0, 0.0, 0.0], [2.8215, 2.8215, 0.0], [0.0, 0.0, 4.092167], [2.8215, 2.8215, 4.092167], [2.8215, 0.0, 2.046083], [0.0, 2.8215, 2.046083], [2.8215, 0.0, 6.13825], [0.0, 2.8215, 6.13825]]}, "structure_after_relaxing_A": {"symbols": ["O", "O", "O", "O", "O", "O", "O", "O", "O", "O", "O", "O", "Sc", "Sc", "Sc", "Sc", "La", "La", "La", "La"], "cell": [[5.643, 0.0, 0.0], [0.0, 5.643, 0.0], [0.0, 0.0, 8.206752]], "positions": [[1.155121, 1.67032, 7.780902], [3.976621, 1.15118, 0.42585], [1.666379, 4.49182, 7.780902], [4.487879, 3.97268, 0.42585], [0.534611, 0.151679, 2.051688], [2.286889, 2.973179, 2.051688], [1.155121, 1.67032, 4.529226], [3.976621, 1.15118, 3.677526], [1.666379, 4.49182, 4.529226], [4.487879, 3.97268, 3.677526], [5.108389, -0.151679, 6.155064], [3.356111, 2.669821, 6.155064], [0.0, 0.0, 0.0], [2.8215, 2.8215, 0.0], [0.0, 0.0, 4.103376], [2.8215, 2.8215, 4.103376], [2.881325, -0.216637, 2.051688], [-0.059825, 2.604863, 2.051688], [2.761675, 0.216637, 6.155064], [0.059825, 3.038137, 6.155064]]}}, {"material": "AgTa₀.₂₅Sb₀.₇₅O₃", "is_an_ordered_model_of_an_alloy": true, "strains_along_the_cell_vectors_in_the_plane_percent": [2.06, 2.06], "principal_strains_in_the_plane_percent": [2.06, 2.06], "strain_along_the_growth_percent": -1.49, "mean_bonds_A": {"Ta–O": 2.004, "Sb–O": 2.011}, "mean_B_O_B_angles_degrees": {"in the plane": 160.8, "across the plane": 153.8}, "electronic_permittivity_r2scan": 5.39, "share_of_exact_exchange": 0.186, "orbitals_of_the_edges_r2scan": {"valence": {"O 2p": 0.409, "Ag 4d": 0.586}, "conduction": {"O 2s": 0.215, "O 2p": 0.27, "Ta 6s": 0.032, "Ta 5d": 0.006, "Sb 5s": 0.292, "Ag 5s": 0.16, "Ag 4d": 0.021}}, "gap_eV": {"r²SCAN": 0.807, "HSE06": 1.839, "dielectric-dependent hybrid": 1.964, "that hybrid with spin–orbit coupling": 1.882}, "structure_before_relaxing_A": {"symbols": ["O", "O", "O", "O", "O", "O", "O", "O", "O", "O", "O", "O", "Ta", "Sb", "Sb", "Sb", "Ag", "Ag", "Ag", "Ag"], "cell": [[5.643, 0.0, 0.0], [0.0, 5.643, 0.0], [0.0, 0.0, 7.724825]], "positions": [[1.269675, 1.551825, -0.193101], [4.091175, 1.269675, 0.193101], [1.551825, 4.373325, -0.193101], [4.373325, 4.091175, 0.193101], [0.282179, 0.0, 1.931206], [2.539321, 2.8215, 1.931206], [1.269675, 1.551825, 4.055513], [4.091175, 1.269675, 3.669312], [1.551825, 4.373325, 4.055513], [4.373325, 4.091175, 3.669312], [-0.282179, 0.0, 5.793619], [3.103679, 2.8215, 5.793619], [0.0, 0.0, 0.0], [2.8215, 2.8215, 0.0], [0.0, 0.0, 3.862413], [2.8215, 2.8215, 3.862413], [2.8215, 0.0, 1.931206], [0.0, 2.8215, 1.931206], [2.8215, 0.0, 5.793619], [0.0, 2.8215, 5.793619]]}, "structure_after_relaxing_A": {"symbols": ["O", "O", "O", "O", "O", "O", "O", "O", "O", "O", "O", "O", "Ta", "Sb", "Sb", "Sb", "Ag", "Ag", "Ag", "Ag"], "cell": [[5.643, 0.0, 0.0], [0.0, 5.643, 0.0], [-0.003305, -0.047504, 7.70343]], "positions": [[1.459665, 1.312277, 7.434974], [4.279045, 1.459039, 0.276338], [1.360649, 4.136457, 7.427092], [4.180029, 4.283219, 0.268456], [0.411155, -0.005366, 1.935969], [2.337011, 2.834403, 1.929616], [1.27041, 1.525285, 4.191303], [4.084736, 1.248576, 3.506937], [1.554958, 4.34692, 4.196493], [4.369285, 4.070211, 3.512127], [5.22854, -0.042138, 5.76746], [3.302684, 2.761093, 5.773813], [0.0, 0.0, 0.0], [2.8215, 2.8215, -0.0], [-0.001653, -0.023752, 3.851715], [2.819847, 2.797748, 3.851715], [2.826678, -0.040173, 1.920804], [-0.031642, 2.782034, 1.91201], [2.813016, -0.007331, 5.782625], [0.028336, 2.813462, 5.79142]]}}], "superlattice": {"thicknesses_A": {"AgTa₀.₂₅Sb₀.₇₅O₃": 21.2, "LaScO₃": 26.7}, "atoms_held": [1, 3, 6, 8, 11, 14, 17, 20, 23, 26, 29, 31, 34, 36, 39, 42, 45, 48, 51, 53, 56, 59, 63, 66, 70, 73, 76, 79, 82, 85, 89, 92, 95, 98, 102, 105, 108, 111, 115, 118], "structure_before_relaxing_A": {"symbols": ["O", "O", "O", "O", "O", "O", "O", "O", "O", "O", "O", "O", "O", "O", "O", "O", "O", "O", "O", "O", "O", "O", "O", "O", "O", "O", "O", "O", "O", "O", "O", "O", "O", "Ta", "Ta", "Ta", "Sb", "Sb", "Sb", "Sb", "Sb", "Sb", "Sb", "Sb", "Ag", "Ag", "Ag", "Ag", "Ag", "Ag", "Ag", "Ag", "Ag", "Ag", "Ag", "O", "O", "O", "O", "O", "O", "O", "O", "O", "O", "O", "O", "O", "O", "O", "O", "O", "O", "O", "O", "O", "O", "O", "O", "O", "O", "O", "O", "O", "O", "O", "O", "O", "O", "O", "O", "O", "O", "O", "Sc", "Sc", "Sc", "Sc", "Sc", "Sc", "Sc", "Sc", "Sc", "Sc", "Sc", "Sc", "Sc", "La", "La", "La", "La", "La", "La", "La", "La", "La", "La", "La", "La", "La"], "cell": [[5.643, 0.0, 0.0], [0.0, 5.643, 0.0], [-0.009089, -0.130636, 47.856376]], "positions": [[1.453882, 1.229145, 47.587921], [1.459665, 1.312277, 7.434974], [1.45636, 1.264773, 15.138404], [4.27574, 1.411535, 7.979768], [4.272435, 1.364031, 15.683198], [1.354866, 4.053325, 47.580039], [1.360649, 4.136457, 7.427092], [1.357344, 4.088953, 15.130522], [4.176724, 4.235715, 7.971886], [4.173419, 4.188211, 15.675316], [0.411155, 5.637634, 1.935969], [0.40785, 5.59013, 9.639399], [0.404545, 5.542626, 17.342829], [2.337011, 2.834403, 1.929616], [2.333706, 2.786899, 9.633046], [2.330401, 2.739395, 17.336476], [1.27041, 1.525285, 4.191303], [1.267105, 1.477781, 11.894733], [1.2638, 1.430277, 19.598163], [4.084736, 1.248576, 3.506937], [4.081431, 1.201072, 11.210367], [4.078126, 1.153568, 18.913797], [1.554958, 4.34692, 4.196493], [1.551653, 4.299416, 11.899923], [1.548348, 4.251912, 19.603353], [4.369285, 4.070211, 3.512127], [4.36598, 4.022707, 11.215557], [4.362675, 3.975203, 18.918987], [5.22854, 5.600862, 5.76746], [5.225235, 5.553358, 13.47089], [3.302684, 2.761093, 5.773813], [3.299379, 2.713589, 13.477243], [3.296074, 2.666085, 21.180673], [0.0, -0.0, 0.0], [5.639695, 5.595496, 7.70343], [5.63639, 5.547992, 15.40686], [2.818195, 2.773996, 7.70343], [2.81489, 2.726492, 15.40686], [5.641347, 5.619248, 3.851715], [5.638042, 5.571744, 11.555145], [5.634737, 5.52424, 19.258575], [2.819847, 2.797748, 3.851715], [2.816542, 2.750244, 11.555145], [2.813237, 2.70274, 19.258575], [2.826678, 5.602827, 1.920804], [2.823373, 5.555323, 9.624234], [2.820068, 5.507819, 17.327664], [5.611358, 2.782034, 1.91201], [5.608053, 2.73453, 9.61544], [5.604748, 2.687026, 17.31887], [2.813016, -0.007331, 5.782625], [2.809711, 5.588165, 13.486055], [0.028336, 2.813462, 5.79142], [0.025031, 2.765958, 13.49485], [0.021726, 2.718454, 21.19828], [1.146032, 1.539684, 22.81027], [1.146032, 1.539684, 31.017023], [1.146032, 1.539684, 39.223775], [3.967532, 1.020544, 23.661971], [3.967532, 1.020544, 31.868722], [3.967532, 1.020544, 40.075474], [3.976621, 1.15118, 0.42585], [1.65729, 4.361184, 22.81027], [1.65729, 4.361184, 31.017023], [1.65729, 4.361184, 39.223775], [4.47879, 3.842044, 23.661971], [4.47879, 3.842044, 31.868722], [4.47879, 3.842044, 40.075474], [4.487879, 3.97268, 0.42585], [0.525522, 0.021043, 25.287808], [0.525522, 0.021043, 33.49456], [0.525522, 0.021043, 41.701312], [2.2778, 2.842543, 25.287808], [2.2778, 2.842543, 33.49456], [2.2778, 2.842543, 41.701312], [1.146032, 1.539684, 27.765347], [1.146032, 1.539684, 35.972098], [1.146032, 1.539684, 44.17885], [3.967532, 1.020544, 26.913647], [3.967532, 1.020544, 35.120398], [3.967532, 1.020544, 43.32715], [1.65729, 4.361184, 27.765347], [1.65729, 4.361184, 35.972098], [1.65729, 4.361184, 44.17885], [4.47879, 3.842044, 26.913647], [4.47879, 3.842044, 35.120398], [4.47879, 3.842044, 43.32715], [5.0993, 5.360685, 21.184432], [5.0993, 5.360685, 29.391185], [5.0993, 5.360685, 37.597937], [5.0993, 5.360685, 45.804688], [3.347022, 2.539185, 29.391185], [3.347022, 2.539185, 37.597937], [3.347022, 2.539185, 45.804688], [5.633911, 5.512364, 23.236121], [5.633911, 5.512364, 31.442873], [5.633911, 5.512364, 39.649624], [2.812411, 2.690864, 23.236121], [2.812411, 2.690864, 31.442873], [2.812411, 2.690864, 39.649624], [2.8215, 2.8215, 0.0], [5.633911, 5.512364, 27.339497], [5.633911, 5.512364, 35.546248], [5.633911, 5.512364, 43.753], [2.812411, 2.690864, 27.339497], [2.812411, 2.690864, 35.546248], [2.812411, 2.690864, 43.753], [2.872236, 5.295727, 25.287808], [2.872236, 5.295727, 33.49456], [2.872236, 5.295727, 41.701312], [5.574086, 2.474227, 25.287808], [5.574086, 2.474227, 33.49456], [5.574086, 2.474227, 41.701312], [2.752586, 0.086001, 21.184432], [2.752586, 0.086001, 29.391185], [2.752586, 0.086001, 37.597937], [2.752586, 0.086001, 45.804688], [0.050736, 2.907501, 29.391185], [0.050736, 2.907501, 37.597937], [0.050736, 2.907501, 45.804688]]}, "structure_after_relaxing_A": {"symbols": ["O", "O", "O", "O", "O", "O", "O", "O", "O", "O", "O", "O", "O", "O", "O", "O", "O", "O", "O", "O", "O", "O", "O", "O", "O", "O", "O", "O", "O", "O", "O", "O", "O", "Ta", "Ta", "Ta", "Sb", "Sb", "Sb", "Sb", "Sb", "Sb", "Sb", "Sb", "Ag", "Ag", "Ag", "Ag", "Ag", "Ag", "Ag", "Ag", "Ag", "Ag", "Ag", "O", "O", "O", "O", "O", "O", "O", "O", "O", "O", "O", "O", "O", "O", "O", "O", "O", "O", "O", "O", "O", "O", "O", "O", "O", "O", "O", "O", "O", "O", "O", "O", "O", "O", "O", "O", "O", "O", "O", "Sc", "Sc", "Sc", "Sc", "Sc", "Sc", "Sc", "Sc", "Sc", "Sc", "Sc", "Sc", "Sc", "La", "La", "La", "La", "La", "La", "La", "La", "La", "La", "La", "La", "La"], "cell": [[5.643, 0.0, 0.0], [0.0, 5.643, 0.0], [-0.009089, -0.130636, 47.856376]], "positions": [[1.222697, 1.30135, 47.337263], [1.459665, 1.312277, 7.434974], [1.459922, 1.254319, 15.124945], [4.27574, 1.411535, 7.979768], [4.275576, 1.369416, 15.678545], [1.514094, 4.226849, 47.321095], [1.360649, 4.136457, 7.427092], [1.344729, 4.076151, 15.150151], [4.176724, 4.235715, 7.971886], [4.159875, 4.192522, 15.673414], [0.468905, 5.634126, 1.926527], [0.40785, 5.59013, 9.639399], [0.392604, 5.580549, 17.340217], [2.338594, 2.789165, 1.989792], [2.333706, 2.786899, 9.633046], [2.327997, 2.675607, 17.331763], [1.520915, 1.274621, 4.246935], [1.267105, 1.477781, 11.894733], [1.301417, 1.375284, 19.656873], [4.365684, 1.504521, 3.486947], [4.081431, 1.201072, 11.210367], [4.000051, 1.048194, 19.022896], [1.303324, 4.121236, 4.240751], [1.551653, 4.299416, 11.899923], [1.61435, 4.29472, 19.560372], [4.131648, 4.334738, 3.482027], [4.36598, 4.022707, 11.215557], [4.392319, 3.928908, 18.829553], [5.212082, 5.633437, 5.780863], [5.225235, 5.553358, 13.47089], [3.315655, 2.820483, 5.771917], [3.299379, 2.713589, 13.477243], [3.247491, 2.684532, 21.130141], [-0.003444, -0.038815, 0.026039], [5.639695, 5.595496, 7.70343], [5.632304, 5.545078, 15.399831], [2.818195, 2.773996, 7.70343], [2.813594, 2.72129, 15.398475], [5.654035, 5.622905, 3.865362], [5.638042, 5.571744, 11.555145], [5.624874, 5.492403, 19.250722], [2.810119, 2.799946, 3.854794], [2.816542, 2.750244, 11.555145], [2.834918, 2.714369, 19.237164], [2.869115, 5.630977, 1.907884], [2.823373, 5.555323, 9.624234], [2.809926, 5.508686, 17.291548], [5.627961, 2.791119, 1.894205], [5.608053, 2.73453, 9.61544], [5.617912, 2.657464, 17.296829], [2.814918, -0.070578, 5.782556], [2.809711, 5.588165, 13.486055], [0.032029, 2.749857, 5.787062], [0.025031, 2.765958, 13.49485], [-0.023388, 2.761525, 21.451441], [1.223338, 1.491936, 22.886275], [1.146032, 1.539684, 31.017023], [1.141314, 1.536231, 39.234292], [3.975394, 1.023185, 23.562009], [3.967532, 1.020544, 31.868722], [3.965574, 1.004095, 40.079011], [4.076424, 1.070408, 0.100299], [1.784704, 4.47416, 23.042758], [1.65729, 4.361184, 31.017023], [1.664708, 4.357115, 39.232209], [4.438304, 3.906618, 23.779242], [4.47879, 3.842044, 31.868722], [4.486503, 3.825557, 40.080568], [4.545668, 3.969528, 0.090562], [0.4963, 0.037289, 25.307957], [0.525522, 0.021043, 33.49456], [0.519112, -0.005576, 41.694773], [2.295008, 2.803905, 25.308645], [2.2778, 2.842543, 33.49456], [2.292793, 2.819206, 41.694171], [1.159457, 1.537075, 27.784117], [1.146032, 1.539684, 35.972098], [1.138869, 1.509435, 44.132302], [3.978247, 1.028134, 26.938288], [3.967532, 1.020544, 35.120398], [3.958706, 0.961723, 43.360171], [1.667033, 4.366156, 27.759699], [1.65729, 4.361184, 35.972098], [1.678823, 4.339871, 44.130121], [4.495829, 3.835695, 26.94114], [4.47879, 3.842044, 35.120398], [4.509296, 3.78584, 43.373903], [5.225162, 5.339136, 21.138206], [5.10262, 5.362582, 29.401738], [5.0993, 5.360685, 37.597937], [5.192023, 5.370214, 45.821497], [3.349587, 2.542841, 29.404035], [3.347022, 2.539185, 37.597937], [3.289131, 2.517437, 45.78353], [5.668151, 5.479932, 23.277383], [5.633911, 5.512364, 31.442873], [5.632382, 5.501204, 39.640835], [2.797648, 2.718111, 23.277436], [2.812411, 2.690864, 31.442873], [2.817755, 2.679581, 39.643511], [2.837066, 2.808553, 0.029599], [5.63485, 5.516709, 27.351391], [5.633911, 5.512364, 35.546248], [5.657421, 5.473093, 43.730025], [2.823557, 2.693568, 27.351806], [2.812411, 2.690864, 35.546248], [2.806844, 2.653392, 43.745898], [2.873477, 5.312021, 25.295018], [2.872236, 5.295727, 33.49456], [2.870229, 5.270657, 41.697351], [5.584282, 2.481385, 25.289676], [5.574086, 2.474227, 33.49456], [5.586191, 2.450476, 41.697428], [2.763435, 0.085128, 21.403064], [2.753859, 0.088919, 29.389284], [2.752586, 0.086001, 37.597937], [2.784516, 0.027553, 45.772876], [0.051298, 2.908815, 29.386321], [0.050736, 2.907501, 37.597937], [0.012747, 2.82721, 45.778739]]}}, "run_times": ["r²SCAN relaxation of a strained layer in the DFT code, 4 runs (20 atoms): 49 to 77 s each on 16 vCPUs (AMD EPYC, Intel Xeon).", "r²SCAN bands and permittivity of a strained layer in the DFT code, 2 runs (20 atoms): 118 to 402 s each on 16 vCPUs (Intel Xeon).", "r²SCAN, HSE06, dielectric-dependent hybrid and spin–orbit levels of a strained layer in the DFT code, 2 runs (20 atoms): 152 to 233 s each on 16 vCPUs (AMD EPYC, Intel Xeon).", "r²SCAN relaxation of the superlattice (120 atoms): 626 s on 16 vCPUs (Intel Xeon)."]}